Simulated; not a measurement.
{"property": "core-level binding energies and their shifts (XPS)", "surface": "bare CoSi₂(111), ending in a Si–Co–Si trilayer", "species": "C6H6 (benzene), adsorbed whole. 6 of its C are each bonded to 1 Co and 1 Si of the surface.", "structure_from": "r²SCAN+rVV10 in our DFT code relaxed it, after a search with a learned potential. It's the lowest structure found in which the adsorbate stays whole, and its reactions, which may lead lower, weren't searched for. In that functional it lies at -1.05 eV from the clean slab and the free adsorbate.", "series": ["Core levels after adsorption of substituted benzenes on bare CoSi₂(111), ending in a Si–Co–Si trilayer, changing the substituent", "Core levels after adsorption of aromatic rings on bare CoSi₂(111), ending in a Si–Co–Si trilayer, changing the ring", "Core levels after adsorption of C6H6 on bare silicides and aluminides, changing the compound"], "slab": "The slab was cut from the bulk crystal, with 3 Si–Co–Si trilayers. The lowest is held at the bulk's places. Here its cell has 54 Si, 27 Co, 6 C and 6 H in all, on 1.10 nm², which makes 0.91 of the added species per nm².", "definition": "A binding energy is the energy that takes one electron out of that atom's core shell, with the other electrons relaxed and the nuclei held, as in the main line of an X-ray photoelectron spectrum (XPS). It counts from the Fermi level. For a shift from a gas, the clean face's work function is added. A shift is this line less the other, so that a positive one is a higher binding energy. Its initial-state part is the change in the depth of the shell's Kohn–Sham level without a hole, and its final-state part is the rest, which is negative where the hole is better screened. Satellites, multiplets and vibrations are left out.", "method": "Plane-wave PAW DFT in VASP 6.6.1, in r²SCAN, RPBE and PBEsol, all on that one structure, with a cutoff of 450 eV, real-space projectors, Gaussian smearing of 0.15 eV, a shifted 3×3 mesh, and the Coulomb kernel cut off across the vacuum. The PAW files are Si_GW, Co, C and H. Each energy is the difference of two self-consistent total energies, with and without the hole (ΔSCF). The hole is spherical and has no spin, and the rest of the core is frozen. The runs have no spin. The electron goes to the Fermi level. Our own classical correction, for a charge and its mirror image with the calculated dipole, takes out the repulsion of the hole's periodic images. Charges are Bader's, from critic2, and count the hole's own. They're only a rough guide to a shift, since a hole makes its atom's basin swell, and the border between two atoms of one element moves easily. So a species' gain of Bader electrons overstates what the hole draws from the slab, most of all where its atom is bonded to the surface. A bond here is a distance within about 0.4 Å of the sum of two covalent radii.", "scale": "The calculation gives only differences, so each functional is made to match one measured line of each element, which no shift depends on: C 1s at 290.84 eV in CH4 gas (as given by Wang and Chong, 2025); Co 2p3/2 at 778.06 eV from the Fermi level in CoTe₂ (as given by Shelke et al., 2025); Si 2p3/2 at 107.1 eV in SiH4 gas (our estimate from the 107.3 eV that Ozaki et al., 2016 give for Si 2p, which we take for the doublet's centre).", "known_errors": "Our lab check was on faces of metals, clean and with atoms or small molecules. r²SCAN missed 19 measured shifts of the substrate's own top atoms by 0.07 eV on average, or 20% of their mean size (RPBE by 0.06 eV and PBEsol by 0.06 eV), and by 0.1 at most, and had the right sign in 15 of the 15 of 0.2 eV or more. It missed 34 binding energies by 0.20 eV on average, or 0.05% (RPBE by 0.26 eV and PBEsol by 0.27 eV), and by 0.7 at most. In a change of those from one species or surface to another it missed by 0.29 eV, or 23% of the changes' mean size. That met our own marks. It had no case like this one, with such a species on this sort of substrate, so these values' errors may be larger. The scale of Co is set in a metallic crystal, and carries over to other materials less well. On such scales r²SCAN's binding energies of gases were off from measurements by -0.1 to +0.1 eV for Sn, -1.2 to -0.3 eV for Ti, -1.1 to -0.3 eV for Cr, +0.3 to +0.4 eV for Fe and +0.2 to +0.9 eV for Co (at most 0.3%), and no other element was tested. A distance between such a line and another element's has that error too, and shifts between like compounds should be surer. On the molecules by which we chose the PAW files, r²SCAN's shifts differed on average from those of all-electron PySCF, whose whole core relaxes, by 0.05 eV for C (1%; 10 molecules; 0.03 eV in the final-state part alone), 0.04 eV for Co (5%; 2 molecules; 0.17 eV in the final-state part alone) and 0.18 eV for Si (7%; 6 molecules; 0.11 eV in the final-state part alone). In tests on Al, Cu or Ru, a line moved by 0.02 eV on average and 0.07 at most with the holes twice as far apart, at the same coverage (6 holes, in PBEsol); by 0.01 eV on average and 0.02 at most with a finer k-mesh (6 holes, in PBEsol); by 0.04 eV on average and 0.14 at most with a cutoff of 600 eV and exact projectors (6 holes, in r²SCAN). At the top of a tall species the holes' distance moved one by 0.11 eV. No thicker slab of a metal was tested. No shift of a surface species from a free molecule was checked against measurements, and such a one also has the error of the face's vacuum level. The lines are for this coverage, and include the field of the species in the other cells. In three PBEsol tests outside metals, a quarter of the coverage moved a line by 0.14 to 0.37 eV, or 14 to 27% of the species' change to the vacuum level. A line also depends on its structure: bonds 0.02 Å shorter moved one molecule's Hf 4f by 0.22 eV.", "substrate": {"about": "Its own lines are of a hole in a supercell of 81 atoms of the bulk crystal, at the slab's calculated lattice. The scales' crystals have lattices of their own, so even a pure metal's line can differ a little from the one that sets its scale.", "binding_energy_eV": {"Co 2p3/2": {"r²SCAN": 778.54, "RPBE": 778.61, "PBEsol": 778.59}, "Si 2p3/2": {"r²SCAN": 99.39, "RPBE": 99.5, "PBEsol": 99.58}}, "clean_face's_work_function_eV": {"r²SCAN": 5.29, "RPBE": 5.06, "PBEsol": 5.2}, "work_function_with_the_species_in_r²SCAN_eV": 3.99}, "lines": [{"line": "C 1s", "atom": "C1", "which_is": "C in C6H6, bonded to H and 2 C, and to Si and Co of the surface", "atoms_like_it_with_itself": 6, "bond_lengths_ang": {"H": [1.09], "C": [1.47, 1.54], "surface Si": [2.07], "surface Co": [2.14]}, "height_over_the_clean_face's_outermost_heavy_atom_ang": 1.5, "binding_energy_eV": {"r²SCAN": 284.82, "RPBE": 284.83, "PBEsol": 284.95}, "shifts": [{"from": "free C6H6's C bonded to H and 2 C", "eV": {"r²SCAN": -0.21, "RPBE": -0.35, "PBEsol": -0.26}, "initial-state_part_in_r²SCAN_eV": 2.77, "final-state_part_in_r²SCAN_eV": -2.98}], "in_r²SCAN": {"bader_charge_without_and_with_the_hole_e": [-0.39, -1.22], "species'_gain_of_bader_electrons_with_the_hole": 0.87, "correction_for_the_hole's_images_already_included_eV": 0.0}}, {"line": "Co 2p3/2", "atom": "Co2", "which_is": "surface Co bonded to 7 Si, and to 2 C of the species", "atoms_like_it_with_itself": 3, "bond_lengths_ang": {"Si": "2.22 to 2.53", "species C": [2.14, 2.14]}, "height_over_the_clean_face's_outermost_heavy_atom_ang": -0.4, "binding_energy_eV": {"r²SCAN": 778.66, "RPBE": 778.69, "PBEsol": 778.69}, "shifts": [{"from": "the substrate's own line", "eV": {"r²SCAN": 0.12, "RPBE": 0.08, "PBEsol": 0.1}, "initial-state_part_in_r²SCAN_eV": 0.33, "final-state_part_in_r²SCAN_eV": -0.21}], "in_r²SCAN": {"bader_charge_without_and_with_the_hole_e": [-0.65, -0.42], "correction_for_the_hole's_images_already_included_eV": 0.0}}, {"line": "Si 2p3/2", "atom": "Si3", "which_is": "surface Si bonded to 3 Co and 3 Si, and to 2 C of the species", "atoms_like_it_with_itself": 3, "bond_lengths_ang": {"Co": [2.13, 2.22, 2.22], "Si": [2.5, 2.5, 2.6], "species C": [2.07, 2.07]}, "height_over_the_clean_face's_outermost_heavy_atom_ang": -0.2, "binding_energy_eV": {"r²SCAN": 99.55, "RPBE": 99.6, "PBEsol": 99.68}, "shifts": [{"from": "the substrate's own line", "eV": {"r²SCAN": 0.16, "RPBE": 0.11, "PBEsol": 0.11}, "initial-state_part_in_r²SCAN_eV": 0.15, "final-state_part_in_r²SCAN_eV": 0.01}], "in_r²SCAN": {"bader_charge_without_and_with_the_hole_e": [1.12, -0.07], "correction_for_the_hole's_images_already_included_eV": 0.0}}], "agreement_of_the_functionals": {"shifts_whose_sign_they_agree_on": 2, "shifts_whose_sign_they_disagree_on": 0, "other_shifts_within_0.1_eV_of_zero_in_one_or_more": 1, "their_mean_span": "0.08 eV, or 47% of the shifts' mean size"}, "clean_face's_top_atoms'_binding_energies_in_r²SCAN_eV": ["Si bonded to 3 Co and 3 Si, 0.0 Å deep: 98.54", "Co bonded to 7 Si, 0.7 Å deep: 778.24", "Si bonded to 4 Co and 3 Si, 1.4 Å deep: 99.23", "Si bonded to 4 Co, 2.9 Å deep: 99.33"], "structure": {"about": "In Å, with z along the outward normal. The atoms with lines are numbered, and the rest of the species and the slab's nearest atoms follow.", "cell_ang": [[11.259, 0.0, 0.0], [-5.629, 9.75, 0.0], [0.0, 0.0, 20.0]], "atoms": ["C1 0.00 0.00 0.00", "Co2 1.50 2.16 -1.83", "Si3 1.50 -2.26 -1.65", "C 0.73 -1.27 0.00", "C 2.27 -1.27 0.00", "C 3.01 0.00 0.00", "C 2.24 1.33 0.00", "C 0.77 1.33 0.00", "H 0.32 -2.03 0.66", "H 2.68 -2.03 0.66", "H 3.87 0.02 0.66", "H 2.69 2.07 0.66", "H 0.31 2.07 0.66", "H -0.87 0.02 0.66", "Si -0.47 1.16 -1.65", "Si 3.48 1.16 -1.65", "Co 1.50 -4.32 -2.22", "Co -0.35 -1.05 -1.83", "Co 3.35 -1.05 -1.83", "Si 1.50 4.44 -1.41", "Si 1.50 0.02 -2.89", "Si -0.34 3.32 -2.91", "Si 3.34 3.32 -2.91", "Si 3.44 -3.22 -2.91", "Si -0.43 -3.22 -2.91", "Si 1.50 2.20 -4.36", "Si 5.32 -2.19 -1.41", "Si -2.32 -2.19 -1.41", "Si 1.50 -4.31 -4.48", "Si -0.38 -1.07 -4.36", "Si 3.39 -1.07 -4.36"]}, "run_times": ["the ground state of a slab in VASP, in PBEsol and then RPBE and then r²SCAN (93 atoms): 1,645 s on 16 vCPUs (AMD EPYC).", "a core hole of a slab in VASP, in PBEsol and then RPBE and then r²SCAN, 3 runs (93 atoms): 961 to 1,886 s each on 16 vCPUs (AMD EPYC, Intel Xeon)."]}